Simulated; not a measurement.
{"formula": "La3MgCo8", "space_group": "R3m", "property": "Bader charges", "method": {"name": "r²SCAN, with Bader's analysis of the density", "program": "our DFT code", "known_error": "In our tests on over 100 crystals, our DFT code's and VASP's mean charges of an element differed by 0.01 e in the median, and by about 0.3 e at most, in perchlorates, where our DFT code's match a calculation with all the electrons."}, "notes": ["Sites are numbered by element in the order of the structure's list, and are given only where an element's atoms differ by 0.05 e or more.", "A Bader charge is not an oxidation state: in a salt it's usually smaller, and in an alloy it also counts how the atoms share the space.", "Our own script averages the atoms' charges, and gives any maximum of the density on a bond between two like atoms of a non-metal or metalloid to those atoms.", "Electrons between the atoms, as in an electride, count as an atom's unless the density has a maximum there.", "The remaining notes are on the crystal's structure and ground state.", "r²SCAN puts the magnetic metals Cr, Fe and Co too low in energy beside many of their compounds, so one that has been made can seem unstable, most of all where that element is among its competing phases.", "r²SCAN can give a metal moments that are too large, or that the real one lacks, and can choose the wrong order."], "values": {"mean_charges_e": {"La": 1.07, "Mg": 1.52, "Co": -0.59}, "charges_of_unlike_sites_e": {"Co1": -0.75, "Co2": -0.55, "Co3": -0.57, "Co4": -0.56}, "mean_basin_volumes_Å3": {"La": 20.0, "Mg": 6.2, "Co": 16.0}}, "structure": {"cell": {"a": 5.026, "c": 26.643}, "sites": [["La", "3a", 0, 0, 0], ["La", "3a", 0, 0, 0.1247], ["La", "3a", 0, 0, 0.5053], ["Mg", "3a", 0, 0, 0.6241], ["Co", "3a", 0, 0, 0.3012], ["Co", "3a", 0, 0, 0.8144], ["Co", "9b", 0.1683, 0.8317, 0.3933], ["Co", "9b", 0.1586, 0.8414, 0.9008]], "relaxed_in": "r²SCAN", "starting_structure": "a guess, made by putting other elements into a known structure and scaling its cell"}, "ground_state": {"method": "r²SCAN", "program": "our DFT code", "energy_above_hull_meV_per_atom": 127, "magnetic_order": "ferrimagnetic"}, "run_times": {"this_property": ["Our DFT code, r²SCAN single point with Bader charges (12 atoms, 512 k-points, spin-polarised): 2.6 min on 16 vCPUs (Intel Xeon)."]}}